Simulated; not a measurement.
{"material": "Pbcn Mo₂C(010) on Cmcm ZrSi(001)", "family": "joints between two conductors", "design": {"substrate": "ZrSi", "film": "Mo2C", "fit": 1}, "method": "One abrupt interface between two stoichiometric slabs in vacuum, at 0 K, with the film strained to the substrate. Indices are on the axes of each space group's standard setting. Each crystal was relaxed beforehand in r²SCAN+rVV10 in VASP. The learned potential PET-MAD ranked its faces and endings, and with D3 chose the arrangement, and but for magnetic metals and some other magnets set the film's thinning and inner displacements and each slab's far face, which DFT holds as they are. r²SCAN+rVV10 in our DFT code (PAW, 480 eV, dipole correction) relaxed up to 6 Å on each side of the interface, and the same atoms of each slab alone, for up to three pairs of endings. The values are those of the pair whose joined cell has the lowest energy in that DFT, once their unlike far faces are allowed for. The joined cells have the same atoms, and what one far face costs more than another is taken from single points of the same method, on slabs as wide as one repeat of the ending, which have those far faces, as the potential relaxed them, under the same top.", "check_against_measurements": {"summary": "The works were compared with published values for 30 pairs. The 6 pairs of solid elements, whose values rest on estimated surface energies, were 0.27 J/m² off (root mean square), but the 24 of a metal on a carbide, nitride or boride, mostly measured as liquid drops and then raised by 28% (the median by which the solid metals' calculated surface energies exceed their liquids' measured surface tensions), were 1.3 J/m² too high on average, and their differences hardly beat predicting none (1.15 against 1.26 J/m²). The work functions of 41 faces, nearly all of elements, were 0.31 eV off, and 0.11 eV too low on average. Works between other compounds, and the distance, are unchecked. About a fifth of the library was added after this comparison: most of its magnets, ordered alloys and semimetals, every crystal of over 24 atoms, and those with Pr, Nd or a noble gas.", "properties": {"work of separation": {"bar": "missed, with an error in a change of 1.18 J/m², against a bar of 0.45 and 1.44 for predicting no change", "least_change_taken_as_resolved": "1.45 J/m²"}, "contact potential": {"bar": "missed, with an error in a change of 0.41 eV, against a bar of 0.30 and 0.82 for predicting no change", "least_change_taken_as_resolved": "0.45 eV"}}}, "warnings": ["Nothing tests how far the two crystals would react in time, or whether this interface could be grown. Other faces, endings or oxygen contents can give very different values."], "caution": "Some of these results are doubtful; see the notes after them.", "substrate": {"formula": "ZrSi", "space_group": "Cmcm", "lattice_lengths_A": [3.763, 9.933, 3.751], "face": "(001)", "cells_in_the_ending": 1, "outer_planes_before_relaxing": "ZrSi, ZrSi at 1.9 Å", "on_the_relaxed_bare_face": "each element's outermost atom lies at a depth of 0.0 Å for Si and 0.2 Å for Zr", "bare_work_function_eV": 3.6}, "film": {"formula": "Mo2C", "space_group": "Pbcn", "lattice_lengths_A": [4.721, 6.046, 5.207], "face": "(010)", "cells_in_the_ending": 1, "outer_planes_before_relaxing": "Mo₂C, Mo₂C at 1.5 Å", "on_the_relaxed_bare_face": "each element's outermost atom lies at a depth of 0.0 Å for C and 0.3 Å for Mo", "note": "The lattice lengths are the unstrained crystal's, and the bare levels the strained film's.", "bare_work_function_eV": 4.21}, "fit": "3 cells of Mo₂C(010) on 4 of ZrSi(001), with [001] along [1-10], in 74.8 Å² and 128 atoms; the film is strained by +2.0% and −0.6% in the plane and −0.5% along its normal", "values": {"work_of_separation_J_per_m2": 3.9, "shortest_distance_across_A": 2.0, "contact_potential_eV": 0.6}, "standard_errors": {}, "definitions": {"work_of_separation_J_per_m2": "The energy to part the interface into two relaxed slabs, with the film still strained.", "shortest_distance_across_A": "The shortest distance between an atom of the substrate and one of the film.", "contact_potential_eV": "The film's work function less the substrate's, on the bare faces that join."}, "search": ["the learned potential PET-MAD, with D3's dispersion, relaxed 32 placings of 2 pairs of endings, and has a work of separation of 4.30 J/m² for this one", "ZrSi ends, before relaxing and in one cell of its face, in ZrSi, ZrSi at 1.9 Å", "Mo₂C ends, before relaxing and in one cell of its face, in Mo₂C, Mo₂C at 1.5 Å"], "other_endings": ["in the same DFT with Mo₂C ending in another arrangement of the same planes, which ranks 0.13 J/m² behind: contact potential +0.84 eV and work of separation 4.01 J/m², with a bare work function of 4.44 eV for Mo₂C and C–Si nearest across (its joined cell's furthest atom, of Si, moved 0.88 Å)"], "bonding": "shortest distance across 2.00 Å (C–Si, the film's atom first); contacts within 1.17 times their covalent radii and 0.7 Å of both atoms' shortest: C–Si 1.3 per nm² at 2.00 Å, C–Zr 5.4 per nm² at 2.27–2.59 Å, Mo–Si 8.0 per nm² at 2.38–2.61 Å, Mo–Zr 12.0 per nm² at 2.74–3.27 Å", "structure": {"cell_A": [[-1.881, 4.966, 0.0], [-13.17, -4.966, 0.0], [0.0, 0.0, 38.4]], "symbols": "Zr Si Zr Si Zr Si Zr Si Zr Si Zr Si Zr Si Zr Si Zr Si Zr Si Zr Si Zr Si Zr Si Zr Si Zr Si Zr Si Zr Si Zr Si Zr Si Zr Si Zr Si Zr Si Zr Si Zr Si Zr Si Zr Si Zr Si Zr Si C Mo Mo Mo Mo C C Mo Mo Mo Mo C C Mo Mo Mo Mo C C Mo Mo Mo Mo C C Mo Mo Mo Mo C C Mo Mo Mo Mo C C Mo Mo Mo Mo C C Mo Mo Mo Mo C C Mo Mo Mo Mo C C Mo Mo Mo Mo C C Mo Mo Mo Mo C C Mo Mo Mo Mo C", "substrate_atoms": 56, "positions_from_the_learned_potential_A": [[-7.53, -1.44, 7.55], [-9.41, 0.62, 7.36], [-7.53, 1.44, 9.27], [-5.64, -0.76, 9.31], [-7.53, -1.45, 11.17], [-9.41, 0.78, 11.17], [-7.53, 1.44, 13.03], [-5.64, -0.77, 13.03], [-7.51, -1.43, 14.91], [-9.4, 0.79, 14.9], [-7.53, 1.46, 16.85], [-5.65, -0.72, 16.82], [-7.58, -1.44, 18.69], [-9.59, 0.83, 18.48], [-5.65, 3.53, 7.55], [-5.65, 0.62, 7.36], [-3.76, 1.44, 9.27], [-3.76, 4.2, 9.31], [-5.64, 3.52, 11.17], [-5.65, 0.78, 11.17], [-3.76, 1.44, 13.03], [-3.76, 4.19, 13.03], [-5.67, 3.53, 14.91], [-5.67, 0.78, 14.92], [-3.81, 1.48, 16.75], [-3.7, 4.17, 16.69], [-3.68, -1.21, 18.61], [-6.1, 1.07, 19.27], [-1.88, 3.53, 7.55], [-1.88, 0.62, 7.36], [-13.17, -3.52, 9.27], [-13.17, -0.76, 9.31], [-1.88, 3.52, 11.17], [-1.88, 0.78, 11.17], [-13.17, -3.52, 13.03], [-13.17, -0.77, 13.03], [-1.85, 3.51, 14.88], [-1.89, 0.78, 14.89], [-13.12, -3.56, 16.75], [-13.11, -0.8, 16.82], [-1.79, 3.4, 18.72], [-1.91, 0.74, 18.43], [-11.29, -1.44, 7.55], [-13.17, 0.62, 7.36], [-9.41, -3.52, 9.27], [-9.41, -0.76, 9.31], [-11.29, -1.45, 11.17], [-11.29, -4.19, 11.17], [-9.41, -3.52, 13.03], [-9.41, -0.77, 13.03], [-11.29, -1.45, 14.89], [-11.3, -4.22, 14.88], [-9.47, -3.52, 16.72], [-9.42, -0.77, 16.75], [-11.15, -1.47, 18.8], [-11.35, -4.25, 18.78], [-12.18, 0.36, 31.04], [-12.02, -3.57, 30.73], [-10.47, -0.67, 30.73], [-9.45, -3.3, 29.52], [-13.04, -0.94, 29.52], [-11.24, -2.12, 29.55], [-9.99, 1.19, 27.94], [-10.49, -0.88, 27.95], [-12.0, -3.36, 27.95], [-12.93, -0.9, 26.51], [-9.56, -3.34, 26.51], [-9.05, -1.29, 26.49], [-12.17, 0.4, 24.98], [-12.04, -3.36, 24.94], [-10.43, -0.81, 24.93], [-9.51, -3.35, 23.45], [-13.0, -0.9, 23.58], [-11.22, -2.08, 23.49], [-9.99, 1.16, 21.92], [-10.43, -0.89, 21.93], [-12.1, -3.17, 21.93], [-12.99, -0.67, 20.83], [-9.39, -3.43, 20.27], [-9.11, -1.36, 20.37], [-3.4, 3.67, 31.04], [-3.24, -0.26, 30.73], [-1.69, 2.64, 30.73], [-0.67, 0.01, 29.52], [-4.26, 2.37, 29.52], [-2.46, 1.19, 29.55], [-14.38, -0.46, 27.94], [-1.71, 2.43, 27.95], [-3.22, -0.04, 27.95], [-4.15, 2.42, 26.51], [-0.78, -0.03, 26.51], [-13.44, -2.95, 26.49], [-3.42, 3.68, 25.0], [-3.28, -0.09, 24.93], [-1.66, 2.5, 24.96], [-0.74, 0.06, 23.59], [-4.19, 2.37, 23.55], [-2.46, 1.22, 23.48], [-14.5, -0.27, 22.04], [-1.79, 2.61, 21.99], [-3.17, -0.11, 21.97], [-4.05, 2.07, 20.49], [-0.91, 0.4, 20.59], [-13.46, -2.59, 20.41], [-7.79, 2.02, 31.04], [-7.63, -1.92, 30.73], [-6.08, 0.99, 30.73], [-5.06, -1.64, 29.52], [-8.65, 0.71, 29.52], [-6.85, -0.46, 29.55], [-5.6, 2.85, 27.94], [-6.1, 0.77, 27.95], [-7.61, -1.7, 27.95], [-8.54, 0.76, 26.51], [-5.17, -1.68, 26.51], [-4.66, 0.37, 26.49], [-7.8, 1.99, 24.98], [-7.67, -1.78, 24.93], [-6.06, 0.78, 24.94], [-5.09, -1.7, 23.56], [-8.58, 0.72, 23.49], [-6.86, -0.52, 23.5], [-5.44, 2.74, 21.98], [-6.0, 0.66, 22.0], [-7.65, -1.76, 21.95], [-8.45, 0.7, 20.57], [-5.15, -1.88, 20.82], [-4.7, 0.09, 20.36]], "relaxed_positions_A": [[-7.53, -1.44, 7.55], [-9.41, 0.62, 7.36], [-7.53, 1.44, 9.27], [-5.64, -0.76, 9.31], [-7.53, -1.45, 11.17], [-9.41, 0.78, 11.17], [-7.53, 1.44, 13.03], [-5.64, -0.77, 13.03], [-7.51, -1.43, 14.92], [-9.39, 0.79, 14.91], [-7.52, 1.47, 16.87], [-5.65, -0.71, 16.84], [-7.58, -1.45, 18.73], [-9.62, 0.84, 18.52], [-5.65, 3.53, 7.55], [-5.65, 0.62, 7.36], [-3.76, 1.44, 9.27], [-3.76, 4.2, 9.31], [-5.64, 3.52, 11.17], [-5.65, 0.78, 11.17], [-3.76, 1.44, 13.03], [-3.76, 4.19, 13.03], [-5.66, 3.54, 14.91], [-5.67, 0.78, 14.93], [-3.8, 1.5, 16.78], [-3.7, 4.21, 16.73], [-3.67, -1.24, 18.62], [-6.1, 1.03, 19.29], [-1.88, 3.53, 7.55], [-1.88, 0.62, 7.36], [-13.17, -3.52, 9.27], [-13.17, -0.76, 9.31], [-1.88, 3.52, 11.17], [-1.88, 0.78, 11.17], [-13.17, -3.52, 13.03], [-13.17, -0.77, 13.03], [-1.85, 3.53, 14.9], [-1.89, 0.8, 14.9], [-13.13, -3.54, 16.77], [-13.11, -0.78, 16.82], [-1.77, 3.45, 18.7], [-1.96, 0.78, 18.52], [-11.29, -1.44, 7.55], [-13.17, 0.62, 7.36], [-9.41, -3.52, 9.27], [-9.41, -0.76, 9.31], [-11.29, -1.45, 11.17], [-11.29, -4.19, 11.17], [-9.41, -3.52, 13.03], [-9.41, -0.77, 13.03], [-11.28, -1.44, 14.9], [-11.3, -4.21, 14.89], [-9.46, -3.52, 16.72], [-9.4, -0.78, 16.77], [-11.16, -1.45, 18.79], [-11.36, -4.23, 18.79], [-12.19, 0.34, 31.08], [-12.02, -3.6, 30.77], [-10.48, -0.69, 30.77], [-9.45, -3.32, 29.56], [-13.05, -0.97, 29.56], [-11.25, -2.14, 29.59], [-10.0, 1.17, 27.98], [-10.5, -0.91, 27.99], [-12.0, -3.38, 27.99], [-12.94, -0.92, 26.55], [-9.56, -3.36, 26.55], [-9.06, -1.32, 26.53], [-12.18, 0.36, 25.0], [-12.04, -3.39, 24.99], [-10.44, -0.84, 24.98], [-9.5, -3.36, 23.48], [-13.02, -0.94, 23.62], [-11.23, -2.11, 23.51], [-9.98, 1.15, 21.94], [-10.46, -0.9, 21.94], [-12.1, -3.23, 21.98], [-12.96, -0.73, 20.82], [-9.43, -3.43, 20.32], [-9.12, -1.36, 20.39], [-3.41, 3.65, 31.08], [-3.24, -0.29, 30.77], [-1.7, 2.62, 30.77], [-0.67, -0.01, 29.56], [-4.27, 2.34, 29.56], [-2.47, 1.17, 29.59], [-14.39, -0.49, 27.98], [-1.72, 2.4, 27.99], [-3.22, -0.07, 27.99], [-4.16, 2.39, 26.55], [-0.78, -0.05, 26.55], [-13.45, -2.97, 26.53], [-3.42, 3.65, 25.02], [-3.28, -0.11, 24.98], [-1.68, 2.46, 25.0], [-0.74, 0.02, 23.6], [-4.2, 2.34, 23.55], [-2.47, 1.18, 23.51], [-14.48, -0.34, 22.05], [-1.78, 2.57, 22.0], [-3.19, -0.14, 21.97], [-4.03, 2.08, 20.5], [-0.9, 0.33, 20.64], [-13.45, -2.65, 20.43], [-7.8, 1.99, 31.08], [-7.63, -1.94, 30.77], [-6.09, 0.96, 30.77], [-5.06, -1.67, 29.56], [-8.66, 0.69, 29.56], [-6.86, -0.49, 29.59], [-5.61, 2.82, 27.98], [-6.11, 0.75, 27.99], [-7.61, -1.72, 27.99], [-8.55, 0.73, 26.55], [-5.17, -1.71, 26.55], [-4.67, 0.34, 26.53], [-7.81, 1.98, 25.0], [-7.67, -1.8, 24.98], [-6.06, 0.77, 24.98], [-5.09, -1.71, 23.58], [-8.6, 0.71, 23.52], [-6.87, -0.53, 23.52], [-5.47, 2.74, 21.98], [-6.01, 0.65, 22.04], [-7.67, -1.75, 21.96], [-8.45, 0.69, 20.59], [-5.19, -1.87, 20.82], [-4.7, 0.1, 20.38]], "largest_force_eV_per_A": 0.065}, "notes_on_the_results": {"warnings": ["The comparison with measurements ranked the pairs of endings by their works of separation less the learned potential's costs of cutting their faces, and wasn't repeated with this ranking."]}, "run_times": ["structure search with the learned potential PET-MAD and D3 (128 atoms): 190 s on 16 vCPUs (AMD EPYC).", "r²SCAN+rVV10 relaxation of a slab in our DFT code, 5 runs (56 to 128 atoms): 52 to 651 s each on 16 vCPUs (AMD EPYC, Intel Xeon).", "r²SCAN+rVV10 single point of a slab in our DFT code, 5 runs (56 to 128 atoms): 21 to 178 s each on 16 vCPUs (AMD EPYC).", "r²SCAN+rVV10 single points of two or three slabs that differ in their far faces, for the ranking, in our DFT code (24 to 36 atoms): 91 s on 16 vCPUs (Intel Xeon)."]}